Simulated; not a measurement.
{"formula": "ZnBeTe2", "space_group": "Pmn2_1", "property": "electric field gradients and quadrupole couplings", "method": {"name": "r²SCAN+rVV10", "program": "dft", "known_error": "In our tests on 74 crystals, 83 quadrupole couplings of various elements lay typically 10% from the measured ones, and within 25% four times in five, though small ones can be far off."}, "notes": ["The gradients are for atoms at rest. Vzz is the tensor's principal value of largest size. A coupling is the size of eQVzz/h, for the isotope's tabulated quadrupole moment Q (Stone, IAEA, INDC(NDS)-0833, 2021). A site's number counts its element's sites in the structure's order.", "Spin–orbit coupling is left out, which can move the gradients at and beside Te. In our tests it moved some heavy elements' by next to nothing, and Bi's in Bi₂Se₃ by over half.", "The remaining notes are on the crystal's structure and ground state.", "The gap in r²SCAN+rVV10 is typically 20 to 30% too narrow, by our tests.", "With spin–orbit coupling a gap in r²SCAN+rVV10 is usually too narrow, so it needn't be nearer the real one than the gap without."], "caution": "Some of these results are doubtful; see the notes after them.", "structure": {"cell": {"a": 4.134, "b": 8.298, "c": 5.859}, "sites": [["Zn", "2a", 0, 0.1342, 0], ["Be", "2a", 0, 0.6169, 0.0012], ["Te", "2a", 0, 0.3887, 0.2671], ["Te", "2a", 0, 0.8626, 0.2289]], "relaxed_in": "r²SCAN+rVV10", "starting_structure": "a calculated one from the Alexandria database"}, "values": {"sites": {"Zn": {"Vzz_1e21_V_per_m2": -0.34, "asymmetry": 0.93, "Vzz_axis": "at 56° to its shortest bond (to Te)", "isotope": "67Zn", "quadrupole_coupling_size_MHz": 0.998, "highest_NQR_line_MHz": 0.267}, "Be": {"Vzz_1e21_V_per_m2": -0.034, "asymmetry": 0.29, "isotope": "9Be", "quadrupole_coupling_size_MHz": 0.044, "highest_NQR_line_MHz": 0.022}, "Te1": {"Vzz_1e21_V_per_m2": -2.69, "asymmetry": 0.33}, "Te2": {"Vzz_1e21_V_per_m2": 3.33, "asymmetry": 0.76}}}, "ground_state": {"method": "r²SCAN+rVV10", "program": "dft", "energy_above_hull_meV_per_atom": 13, "magnetic_order": "none"}, "notes_on_the_results": {"notes": ["Where the asymmetry is near 1, Vzz's sign and axis say little."]}, "run_times": {"this_property": ["r²SCAN+rVV10 single point with electric field gradients (8 atoms, 210 k-points): 29 s on 4 vCPUs (Intel Xeon)."]}}